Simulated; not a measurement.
{"formula": "LiFe(PO4)(OH)", "space_group": "P-1", "property": "effective masses", "method": {"name": "r²SCAN+U without spin–orbit coupling or phonons, as the bare bands' conductivity masses, averaged over each edge's carriers at 300 K", "program": "The DFT code and BoltzTraP2 26.3.1"}, "notes": ["A carrier's mass is the harmonic mean over directions.", "The distance to the next band is the least at one k-point, among the states within 0.1 eV of the edge.", "The moments are held in their order, which a real crystal may have lost at 300 K. Another order, even of nearly the same energy, can halve or double a heavy mass.", "Values are capped at 50 mₑ. A heavier mass is only rough, and the interpolation's noise can make it far too light.", "These masses can depend strongly on the U, and with the same U two codes differed by a quarter in one of our tests. Real carriers in such a crystal may hop as small polarons, which are left out.", "The remaining notes are on the crystal's structure and ground state.", "In our tests on oxides, the gap in r²SCAN with a U missed measured ones by 0.5 eV on average, and was about as often too wide as too narrow.", "r²SCAN+U can choose the wrong magnetic order, or give one to a crystal that really has none."], "caution": "Some of these results are doubtful; see the notes after them.", "values": {"electron_mass_mₑ": "over 50", "electron_masses_by_direction_mₑ": {"at 25° from the normal to the bc plane": 23, "at 19° from the normal to the ac plane": "over 50", "at 8° from [11−1]": "over 50"}, "electron_density_of_states_mass_mₑ": 22, "effective_density_of_conduction_states_at_300_K_per_cm3": 2.6e+21, "distance_to_the_next_conduction_band_of_its_spin_eV": 0.02, "hole_mass_mₑ": 5.9, "hole_masses_by_direction_mₑ": {"at 17° from the normal to the bc plane": 3.0, "at 21° from c": 8.9, "at 16° from b": 17}, "hole_density_of_states_mass_mₑ": 9.5, "effective_density_of_valence_states_at_300_K_per_cm3": 7.4e+20, "distance_to_the_next_valence_band_of_its_spin_eV": 0.02}, "structure": {"cell": {"a": 5.111, "b": 5.358, "c": 7.305, "alpha": 106.32, "beta": 109.22, "gamma": 97.92}, "sites": [["Li", "2i", 0.2532, 0.6068, 0.1747], ["Fe", "1a", 0, 0, 0], ["Fe", "1b", 0, 0, 0.5], ["H", "2i", 0.3574, 0.0675, 0.3451], ["P", "2i", 0.3239, 0.6357, 0.77], ["O", "2i", 0.1131, 0.6543, 0.8815], ["O", "2i", 0.1611, 0.9537, 0.2775], ["O", "2i", 0.2665, 0.7856, 0.6164], ["O", "2i", 0.314, 0.34, 0.665], ["O", "2i", 0.3674, 0.2448, 0.0667]], "relaxed_in": "r²SCAN+U (U = 2.5 eV on Fe)", "starting_structure": "a measured one from the Crystallography Open Database"}, "ground_state": {"method": "r²SCAN+U", "program": "dft", "energy_above_hull_meV_per_atom": 0, "magnetic_order": "antiferromagnetic"}, "notes_on_the_results": {"notes": ["Electrons: 22.6 mₑ at 25° from the normal to the bc plane, 100 at 19° from the normal to the ac plane and 260 at 8° from [11−1], with a harmonic mean of 52. Their density-of-states mass, with all bands and valleys, is 21.9 mₑ. At the edge's own wavevector, the next band of its spin lies 0.06 eV higher. Among the states within 0.1 eV of the edge, that vertical distance falls to about 0.02 eV.", "The magnetic cell is twice as large as the crystal's primitive cell. That folds the bands, so the next band can be the same one, brought from another wavevector."], "on_the_method": {"known_error": "We have no test on magnets or on bands as narrow as its electrons' and holes', whose masses depend strongly on the functional and the U, and whose real carriers often hop as small polarons."}}, "run_times": {"this_property": ["r²SCAN+U single point with band energies, 5 runs (36 atoms, 140 k-points, spin-polarised): from 53 s (bands at 85 k-points) to 79 s (bands at 301 k-points) on 16 vCPUs (AMD EPYC), summing to 5.8 min.", "BoltzTraP2, band interpolation and Boltzmann transport (36 atoms, 24 bands, 496 irreducible k-points): 14 s on 4 vCPUs (AMD EPYC).", "Together these used 93 vCPU-minutes."]}}